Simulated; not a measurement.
{"formula": "K2AgRhCl6", "space_group": "P-3m1", "property": "orbital make-up of the electronic states", "method": {"name": "r²SCAN+rVV10, with Löwdin's projections of the states", "program": "our DFT code", "known_error": "In our tests on 61 crystals, our DFT code and VASP agreed within 0.05 eV on a centre and 1 point on a share nine times in ten, but another choice of orbitals often changes a share by 10 to 60% of itself, and typically moves a centre by 0.1 eV, or by 0.3 for an early metal's d and 0.7 for a metal's p."}, "notes": ["Our DFT code projects the states on free atoms' orbitals, made orthogonal by Löwdin's method, and our own script averages over energy, so counts and shares are approximate.", "A shell's centre is the mean energy of the middle 80% of its filled states, over all its element's atoms, and its marks are the means around their 10% and 90% points. Its count includes its share of the bonds, so a formally empty shell has one too.", "Energies are from the valence-band top, and states are counted down to −12 eV, or −17 for K 3p and Cl 3p. A shell may have gaps between its marks, so its centre is a mean and needn't be a level. Weight in a distant band can pull a mark far out, and the centre too.", "The shares of the highest filled and the lowest empty state are means over any states that are degenerate with them. Those within 0.3 eV can differ, since a flatter band nearby can outweigh that state.", "The rest of the states lies in shells that aren't named, such as most elements' outer s, or in no orbital, as between the atoms. Most metals' empty p shells aren't projected on, so their neighbours' counts and shares take in part of that weight.", "The remaining notes are on the crystal's structure and ground state.", "r²SCAN+rVV10 puts Cu's and Ag's filled d levels too high, so such a compound's gap is typically 1 to 2 eV too narrow, and can close."], "values": {"filled_shells": {"K 3p": {"electrons_per_atom": 6.0, "centre_eV": -12.87, "lower_mark_eV": -12.9, "upper_mark_eV": -12.8}, "Ag 4d": {"electrons_per_atom": 9.9, "centre_eV": -1.87, "lower_mark_eV": -3.6, "upper_mark_eV": -0.4}, "Rh 4d": {"electrons_per_atom": 7.6, "centre_eV": -2.38, "lower_mark_eV": -4.7, "upper_mark_eV": -0.5}, "Cl 3p": {"electrons_per_atom": 5.5, "centre_eV": -2.95, "lower_mark_eV": -4.7, "upper_mark_eV": -1.0}}, "shares_within_0.3_eV_of_the_valence_band_top_percent": {"Cl 3p": 45, "Ag 4d": 34, "Rh 4d": 19, "the rest": 2}, "shares_within_0.3_eV_of_the_conduction_band_bottom_percent": {"Rh 4d": 52, "Cl 3p": 40, "the rest": 8}, "shares_of_the_highest_filled_state_percent": {"Cl 3p": 47, "Ag 4d": 28, "Rh 4d": 24, "the rest": 1}, "shares_of_the_lowest_empty_state_percent": {"Rh 4d": 54, "Cl 3p": 37, "the rest": 9}}, "structure": {"cell": {"a": 6.8, "c": 6.552}, "sites": [["K", "2d", "1/3", "2/3", 0.3185], ["Ag", "1a", 0, 0, 0], ["Rh", "1b", 0, 0, 0.5], ["Cl", "6i", 0.1634, 0.8366, 0.7081]], "relaxed_in": "r²SCAN+rVV10", "starting_structure": "a calculated one, made by putting other elements into a structure from the Materials Project or the Crystallography Open Database and relaxing it with the learned potential PET-OMat"}, "ground_state": {"method": "r²SCAN+rVV10", "program": "our DFT code", "energy_above_hull_meV_per_atom": 29, "magnetic_order": "none"}, "notes_on_the_results": {"notes": ["The highest energy at which K 3p holds most of the states is −12.78 eV, and the next band begins 7.30 eV above that."]}, "run_times": {"this_property": ["Our DFT code, r²SCAN+rVV10 single point with density of states (10 atoms, 100 k-points, 900-point k-mesh for the density of states): 19 s on 16 vCPUs (Intel Xeon)."]}}